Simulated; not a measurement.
{"formula": "NaLiThS3", "space_group": "P2_1/m", "property": "band gap", "method": {"name": "HSE06, without phonons or spin–orbit coupling, but for the values that name the coupling", "program": "dft", "known_error": "In our tests on 150 semiconductors to which it gave 1 to 4 eV, HSE06 missed the measured gap by 0.3 eV on average, and was up to about 1 eV too narrow in ionic ones."}, "notes": ["The change that spin–orbit coupling makes to the gap is from HSE06 made self-consistent with it."], "caution": "The crystal's structure or ground state is in some doubt; see the notes after the results.", "structure": {"cell": {"a": 6.984, "b": 4.144, "c": 9.566, "beta": 91.3}, "sites": [["Na", "2e", 0.0857, 0.25, 0.1798], ["Li", "2e", 0.8083, 0.25, 0.4811], ["Th", "2e", 0.4071, 0.25, 0.8076], ["S", "2e", 0.0803, 0.25, 0.6591], ["S", "2e", 0.4362, 0.25, 0.3364], ["S", "2e", 0.7261, 0.25, 0.009]], "relaxed_in": "r²SCAN", "starting_structure": "a calculated one from the Alexandria database"}, "values": {"band_gap_eV": 3.28, "gap_type": "direct", "valence_top_at": "Γ", "conduction_bottom_at": "Γ", "least_direct_gap_eV": 3.28, "band_gap_with_spin_orbit_eV": 3.27, "least_direct_gap_with_spin_orbit_eV": 3.27}, "ground_state": {"method": "r²SCAN", "program": "dft", "energy_above_hull_meV_per_atom": 47, "band_gap_eV": 2.79, "band_gap_with_spin_orbit_eV": 2.78, "magnetic_order": "none"}, "notes_on_the_results": {"notes": ["The remaining notes are on the crystal's structure and ground state.", "The crystal's relaxation moved far from the starting structure."]}, "run_times": {"this_property": ["HSE06 single point with band energies (12 atoms, 36 k-points, bands at 4 k-points): 18 s on 16 vCPUs (Intel Xeon).", "HSE06 single point (12 atoms, 18 k-points): 9 s on 16 vCPUs (Intel Xeon).", "HSE06+SOC single point (12 atoms, 18 k-points): 71 s on 16 vCPUs (Intel Xeon).", "Together these used 26 vCPU-minutes."]}}